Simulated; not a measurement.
{"formula": "TiIrAl", "space_group": "P6_3/mmc", "property": "Mössbauer parameters", "of": {"nucleus": "193Ir"}, "method": {"name": "r²SCAN", "program": "dft", "known_error": "These runs use the DFT code's usual PAW data, as the ground state did."}, "notes": ["The hyperfine field rests on the calculated magnetic order, leaves out its orbital and dipolar parts, which can be as large, and isn't given as a value. It has hardly been tested at this nucleus, and may be several times off.", "Spin–orbit coupling is left out, which can move the gradients at and beside Ir. In our tests it moved some heavy elements' by next to nothing, and Bi's in Bi₂Se₃ by over half.", "The gradients are those of the magnetic state, whose order, uneven filling of the orbitals or slight distortion can give a site a gradient or an asymmetry that the structure's symmetry forbids."], "caution": "The crystal's structure or ground state is in some doubt; see the notes after the results.", "values": {"sites": {"Ir": {"isomer_shift_mm_per_s": 1.05, "quadrupole_splitting_mm_per_s": 3.78, "Vzz_1e21_V_per_m2": 24.5, "asymmetry": 0, "Vzz_axis": "along c (towards a neighbouring Al)", "contact_hyperfine_field_T": null}}}, "structure": {"cell": {"a": 4.38, "c": 5.36}, "sites": [["Ti", "2a", 0, 0, 0], ["Ir", "2c", "1/3", "2/3", 0.25], ["Al", "2d", "1/3", "2/3", 0.75]], "relaxed_in": "r²SCAN", "starting_structure": "a calculated one from the Alexandria database"}, "ground_state": {"method": "r²SCAN", "program": "dft", "energy_above_hull_meV_per_atom": 106, "magnetic_order": "ferromagnetic", "kind_of_order_is_decided_in_this_method": false}, "notes_on_the_results": {"notes": ["The parameters are for atoms at rest. Velocities are for the γ ray of 73 keV. The splitting has the sign of eQVzz, for the ground level's tabulated quadrupole moment Q of +751 mb (Stone, IAEA, INDC(NDS)-0833, 2021).", "At Ir the calculation gives a contact hyperfine field of −14.9 T, counted as positive along the crystal's net spin moment.", "By Löwdin's projections in the DFT code, Ir's d orbitals hold 8.16 electrons, and dxy + dx²−y² − (dxz + dyz)/2 − dz² is −0.05, with z along the axis of Vzz. These counts move charge from anions to cations, so they compare only between sites with like neighbours, and to about 0.03 electron. A positive imbalance makes Vzz more positive, but uneven p orbitals, which aren't counted, often outweigh it.", "The isomer shift is against Ir metal, from the density at the nucleus by a straight line that is fitted to the measured shifts of 7 sites. So few sites make the known error itself unsure, and five of them are complex ions, which we calculated in salts of our own choice.", "The remaining notes are on the crystal's structure and ground state.", "Another structure of this formula, one from OQMD in space group P-62m, lies 89 meV per atom below the crystal.", "The magnetic order is undecided, since the lowest states are too close to rank with confidence. DFT often gives a metal weak moments that the real one lacks, so this one's may not be real."]}, "run_times": {"this_property": ["r²SCAN single point with electric field gradients (6 atoms, 5,415 k-points, spin-polarised): 76 s on 4 vCPUs (Intel Xeon).", "r²SCAN single point with electric field gradients on a coarser k-mesh as a check (6 atoms, 2,700 k-points, spin-polarised): 67 s on 4 vCPUs (Intel Xeon).", "r²SCAN single point (6 atoms, 12×12×12 k-mesh, spin-polarised): 63 s on 4 vCPUs (Intel Xeon).", "Together these used 14 vCPU-minutes."]}}